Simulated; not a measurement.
{"material": "Ti(0001) on AlF₃(11−20) (rhombohedral trifluoride structure)", "family": "metal films on oxides and halides", "design": {"metal": "Ti(0001)", "substrate": "AlF3(11-20)"}, "interface": "Ti(0001) on AlF₃(11−20) (rhombohedral trifluoride structure)", "metal_structure": "hcp", "model": "A clean film on a clean face, at 0 K. It is strained to a common cell with at least six of its atoms to a layer, and never to a smaller one or a multiple of that, even where the two lattices match, so it usually meets the face at many different sites. The work of adhesion is the work to part them, or twice the metal's surface energy if that is less. The contact angle follows from it by the Young–Dupré equation.", "method": "r²SCAN+rVV10 with PAW at 450 eV, in the DFT code. The learned potential PET-MAD searched for the face's reconstruction and the film's placing, and DFT relaxed the lowest that it found, with the ceramic's lower half held and the film's outer layers rigid. There is no dipole correction. Each material's crystal and surface energy, and an insulator's band edges, were calculated once beforehand, and aren't among this design's timed runs.", "check_against_measurements": {"summary": "The work of adhesion was compared with published wetting, mostly read at second hand (Harding 1970, Ogino 1973, Li 1992, Gladkikh 2015, and others). Nearly all is of liquid drops, whose works were divided by 0.78, the median ratio of the liquids' measured tensions to the calculated surface energies. On 46 pairs, changes were 0.73 J/m² off, against 0.84 for predicting none, but changes of substrate alone were no better than predicting none, and Fe, Co and Ni on silica came out about 1 J/m² too low. So the least change is supported only for a change of metal. A single contact angle, fitted to all pairs, does better, at 0.60. Pairs that reacted in the laboratory were left out, though some are allowed here, such as Ti on MgO. The angle was not scored, and the height and the barrier are unchecked. Three pairs that were found later, on Y₂O₃ and BaTiO₃, were missed by 0.4 to 0.6 J/m², and leave those figures nearly as they are. Only 16 of the listed crystals were compared, so the rest are unchecked, as are films of Sb, Bi and compounds.", "properties": {"work of adhesion": {"bar": "missed, with an error in a change of 0.73 J/m² where at most 0.45 was allowed, and 73% of signs right where 80% were needed", "least_change_taken_as_resolved": "0.8 J/m²"}}, "failed": {"a work of adhesion's change between two substrates": "an error in a change of 0.68 J/m², against a bar of 0.45 and 0.60 for predicting no change"}}, "known_limit": "The work to part is the strained film's, while the metal's surface energy is the unstrained one. The contact angle, the cap on the work of adhesion and any interface energy therefore mix the two, and may be biased where the strain changes the film's area by over 5%, as it does in this cell. The size of that bias wasn't calculated.", "caution": "Some of these results are doubtful; see the notes after them.", "work_of_adhesion_J_per_m2": 1.66, "work_to_part_J_per_m2": 1.66, "work_to_part_before_sides_relax_J_per_m2": 4.74, "work_to_part_by_PET_MAD_J_per_m2": 1.42, "given_back_as_sides_relax_J_per_m2": {"film": 0.09, "ceramic": 2.98}, "contact_angle_degrees": 108, "metal_surface_energy_J_per_m2": 2.4, "ceramic_surface_energy_mean_of_both_faces_J_per_m2": 1.27, "first_layer_above_highest_ceramic_atom_angstrom": 1.24, "first_layer_to_nearest_ceramic_atom": {"Ti–F": {"least_angstrom": 2.04, "mean_angstrom": 2.24, "film_atoms": 10, "film_atoms_near_the_least": 9, "near_means_within_angstrom": 0.35}, "Ti–Al": {"least_angstrom": 2.76, "mean_angstrom": 3.07, "film_atoms": 10, "film_atoms_near_the_least": 5, "near_means_within_angstrom": 0.35}}, "in_the_top_angstrom_of_a_cell_of_the_bare_face": "3 F", "area_angstrom2": 69.3, "film_principal_strains": [0.0001, -0.0673], "angle_as_laid_between_film_shortest_in_plane_bond_and_face_shortest_repeat_degrees": 28.2, "k_mesh": [5, 2, 1], "electron_barrier_with_HSE06_edges_eV": 3.02, "ceramic_HSE06_gap_on_its_mesh_eV": 10.71, "barrier_range_over_the_middle_atoms_eV": 0.96, "barrier_definition": "The bulk's HSE06 conduction edge, lined up on the electrostatic potential at the slab's middle atoms, less the slab's r²SCAN+rVV10 Fermi level. The range is the span of those atoms' line-ups. That span is between single sites of a thin, relaxed slab, and isn't the mean's error. In 173 test designs the innermost atoms alone moved the mean by at most about 0.25 eV.", "bulk_HSE06_and_r2SCAN_edges_seconds_on_16_CPUs": 45, "crystals": ["AlF₃ is indexed in R-3c, with a = 4.802 Å, c = 12.491 Å, as DFT relaxed it. It started from the Crystallography Open Database's entry 1000467, which PET-MAD relaxed first."], "structure_relaxed_by_PET_MAD": {"cell_angstrom": [[0.284, 4.994, 0.0], [-13.867, 0.0, 0.0], [0.0, 0.0, 29.132]], "elements": ["F", "F", "F", "F", "F", "F", "Al", "Al", "Al", "Al", "F", "F", "F", "F", "F", "F", "F", "F", "F", "F", "F", "F", "Al", "Al", "Al", "Al", "F", "F", "F", "F", "F", "F", "F", "F", "F", "F", "F", "F", "Al", "Al", "Al", "Al", "F", "F", "F", "F", "F", "F", "F", "F", "F", "F", "F", "F", "Al", "Al", "Al", "Al", "F", "F", "F", "F", "F", "F", "Ti", "Ti", "Ti", "Ti", "Ti", "Ti", "Ti", "Ti", "Ti", "Ti", "Ti", "Ti", "Ti", "Ti", "Ti", "Ti", "Ti", "Ti", "Ti", "Ti", "Ti", "Ti", "Ti", "Ti", "Ti", "Ti", "Ti", "Ti", "Ti", "Ti", "Ti", "Ti", "Ti", "Ti", "Ti", "Ti", "Ti", "Ti", "Ti", "Ti"], "positions_angstrom": [[-3.936, 0.872, 5.5], [-10.87, 0.872, 5.5], [-6.182, 4.122, 5.5], [-13.116, 4.122, 5.5], [-1.734, 0.0, 6.392], [-8.668, 0.0, 6.392], [-13.571, 4.937, 6.85], [-6.637, 4.937, 6.85], [-3.481, 0.057, 6.85], [-10.415, 0.057, 6.85], [-4.917, 4.994, 7.476], [-11.851, 4.994, 7.476], [-0.208, 1.531, 7.646], [-7.142, 1.531, 7.646], [-2.976, 3.464, 7.646], [-9.909, 3.464, 7.646], [-0.15, 3.963, 8.249], [-7.084, 3.963, 8.249], [-3.035, 1.031, 8.248], [-9.968, 1.031, 8.248], [-5.059, 2.497, 8.707], [-11.992, 2.497, 8.707], [-3.332, 2.525, 9.167], [-10.266, 2.525, 9.167], [-13.719, 2.47, 9.167], [-6.786, 2.47, 9.167], [-1.592, 2.497, 9.636], [-8.526, 2.497, 9.636], [-6.526, 0.996, 10.129], [-13.46, 0.996, 10.129], [-3.591, 3.998, 10.129], [-10.524, 3.998, 10.129], [-3.712, 1.524, 10.658], [-10.654, 1.521, 10.641], [-6.395, 3.46, 10.64], [-13.335, 3.489, 10.643], [-1.454, 4.993, 11.124], [-8.376, 5.002, 11.104], [-13.576, 5.007, 11.576], [-6.646, 4.973, 11.552], [-3.469, -0.007, 11.559], [-10.403, 0.014, 11.564], [-5.201, -0.01, 12.043], [-12.128, 0.005, 12.075], [-0.247, 1.544, 12.514], [-7.224, 1.416, 12.627], [-2.925, 3.509, 12.6], [-9.82, 3.506, 12.522], [-0.13, 4.043, 13.071], [-7.008, 4.006, 13.043], [-3.089, 0.899, 13.091], [-9.995, 0.994, 13.054], [-5.057, 2.449, 13.183], [-11.994, 2.554, 13.372], [-3.424, 2.417, 13.93], [-10.298, 2.514, 13.954], [-13.661, 2.545, 14.002], [-6.692, 2.506, 13.925], [-1.591, 2.407, 14.341], [-8.508, 2.59, 14.429], [-4.854, 4.826, 15.266], [-10.566, 4.152, 14.858], [-8.091, -0.037, 15.376], [-13.41, 0.835, 14.751], [-7.733, 3.234, 16.538], [-6.215, 5.724, 16.527], [-10.747, 3.21, 16.64], [-9.062, 5.868, 16.65], [-13.303, 3.178, 17.088], [-11.752, 5.816, 16.352], [-15.864, 2.92, 16.384], [-14.424, 5.383, 16.371], [-18.752, 3.104, 16.421], [-17.249, 5.576, 16.538], [-9.202, 4.085, 18.81], [-7.67, 6.604, 18.849], [-11.907, 4.204, 19.027], [-10.584, 6.651, 18.899], [-14.926, 4.103, 18.97], [-13.341, 6.364, 18.865], [-17.553, 4.032, 18.801], [-15.974, 6.608, 18.838], [-6.406, 4.101, 18.784], [-18.759, 6.574, 18.799], [-7.788, 3.15, 21.319], [-6.26, 5.647, 21.319], [-10.562, 3.15, 21.319], [-9.033, 5.647, 21.319], [-13.335, 3.15, 21.319], [-11.807, 5.647, 21.319], [-16.109, 3.15, 21.319], [-14.58, 5.647, 21.319], [-18.882, 3.15, 21.319], [-17.354, 5.647, 21.319], [-9.128, 3.982, 23.632], [-7.599, 6.479, 23.632], [-11.901, 3.982, 23.632], [-10.373, 6.479, 23.632], [-14.675, 3.982, 23.632], [-13.146, 6.479, 23.632], [-17.448, 3.982, 23.632], [-15.92, 6.479, 23.632], [-6.354, 3.982, 23.632], [-18.693, 6.479, 23.632]]}, "structure_relaxed_by_DFT": {"cell_angstrom": [[0.284, 4.994, 0.0], [-13.867, 0.0, 0.0], [0.0, 0.0, 29.132]], "elements": ["F", "F", "F", "F", "F", "F", "Al", "Al", "Al", "Al", "F", "F", "F", "F", "F", "F", "F", "F", "F", "F", "F", "F", "Al", "Al", "Al", "Al", "F", "F", "F", "F", "F", "F", "F", "F", "F", "F", "F", "F", "Al", "Al", "Al", "Al", "F", "F", "F", "F", "F", "F", "F", "F", "F", "F", "F", "F", "Al", "Al", "Al", "Al", "F", "F", "F", "F", "F", "F", "Ti", "Ti", "Ti", "Ti", "Ti", "Ti", "Ti", "Ti", "Ti", "Ti", "Ti", "Ti", "Ti", "Ti", "Ti", "Ti", "Ti", "Ti", "Ti", "Ti", "Ti", "Ti", "Ti", "Ti", "Ti", "Ti", "Ti", "Ti", "Ti", "Ti", "Ti", "Ti", "Ti", "Ti", "Ti", "Ti", "Ti", "Ti", "Ti", "Ti"], "positions_angstrom": [[-3.936, 0.872, 5.5], [-10.87, 0.872, 5.5], [-6.182, 4.122, 5.5], [-13.116, 4.122, 5.5], [-1.734, 0.0, 6.392], [-8.668, 0.0, 6.392], [-13.571, 4.937, 6.85], [-6.637, 4.937, 6.85], [-3.481, 0.057, 6.85], [-10.415, 0.057, 6.85], [-4.917, 4.994, 7.476], [-11.851, 4.994, 7.476], [-0.208, 1.531, 7.646], [-7.142, 1.531, 7.646], [-2.976, 3.464, 7.646], [-9.909, 3.464, 7.646], [-0.15, 3.963, 8.249], [-7.084, 3.963, 8.249], [-3.035, 1.031, 8.248], [-9.968, 1.031, 8.248], [-5.059, 2.497, 8.707], [-11.992, 2.497, 8.707], [-3.332, 2.525, 9.167], [-10.266, 2.525, 9.167], [-13.719, 2.47, 9.167], [-6.786, 2.47, 9.167], [-1.592, 2.497, 9.636], [-8.526, 2.497, 9.636], [-6.526, 0.996, 10.129], [-13.46, 0.996, 10.129], [-3.591, 3.998, 10.129], [-10.524, 3.998, 10.129], [-3.719, 1.511, 10.624], [-10.657, 1.516, 10.614], [-6.396, 3.472, 10.612], [-13.334, 3.502, 10.618], [-1.46, 4.994, 11.084], [-8.382, 5.001, 11.09], [-13.593, 5.01, 11.59], [-6.65, 4.969, 11.56], [-3.464, -0.008, 11.572], [-10.408, 0.028, 11.584], [-5.203, -0.012, 12.021], [-12.138, 0.019, 12.056], [-0.254, 1.555, 12.474], [-7.215, 1.404, 12.627], [-2.911, 3.514, 12.594], [-9.846, 3.55, 12.563], [-0.171, 4.024, 13.035], [-7.016, 3.969, 12.995], [-3.097, 0.934, 13.043], [-10.001, 1.052, 13.017], [-5.047, 2.476, 13.172], [-12.003, 2.606, 13.324], [-3.412, 2.434, 13.959], [-10.34, 2.542, 13.995], [-13.665, 2.54, 14.008], [-6.676, 2.496, 13.93], [-1.585, 2.313, 14.361], [-8.516, 2.614, 14.417], [-4.961, 4.825, 15.198], [-10.512, 4.31, 14.938], [-8.066, -0.053, 15.272], [-13.429, 0.805, 14.666], [-7.8, 3.218, 16.488], [-6.284, 5.704, 16.501], [-10.738, 3.204, 16.647], [-9.171, 5.766, 16.521], [-13.32, 3.226, 16.987], [-11.861, 5.867, 16.309], [-15.966, 2.974, 16.468], [-14.545, 5.35, 16.28], [-18.833, 3.11, 16.42], [-17.294, 5.528, 16.502], [-9.208, 4.107, 18.768], [-7.755, 6.605, 18.739], [-11.924, 4.215, 18.91], [-10.643, 6.622, 18.78], [-14.96, 4.101, 18.861], [-13.388, 6.372, 18.767], [-17.611, 3.986, 18.721], [-16.009, 6.596, 18.797], [-6.465, 4.069, 18.749], [-18.812, 6.569, 18.731], [-7.745, 3.114, 21.24], [-6.216, 5.611, 21.24], [-10.518, 3.114, 21.24], [-8.99, 5.611, 21.24], [-13.292, 3.114, 21.24], [-11.763, 5.611, 21.24], [-16.065, 3.114, 21.24], [-14.537, 5.611, 21.24], [-18.839, 3.114, 21.24], [-17.31, 5.611, 21.24], [-9.084, 3.946, 23.554], [-7.556, 6.443, 23.554], [-11.858, 3.946, 23.554], [-10.329, 6.443, 23.554], [-14.631, 3.946, 23.554], [-13.102, 6.443, 23.554], [-17.405, 3.946, 23.554], [-15.876, 6.443, 23.554], [-6.311, 3.946, 23.554], [-18.65, 6.443, 23.554]]}, "notes_on_the_results": {"warnings": ["This interface has reacted: the film has pulled 2 F out of place, breaking each one's shortest bond to the ceramic. So these works are not those of an intact interface."]}, "run_times": ["search of a film's placings with PET-MAD (104 atoms): 130 s on 16 vCPUs (AMD EPYC).", "r²SCAN+rVV10 relaxation of a slab, 6 runs (40 to 104 atoms): 81 to 657 s each on 16 vCPUs (AMD EPYC, Intel Xeon).", "r²SCAN+rVV10 levels of a slab (104 atoms): 62 s on 16 vCPUs (AMD EPYC)."]}